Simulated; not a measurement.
{"formula": "Zr2N2Se", "space_group": "P6_3/mmc", "property": "lattice thermal conductivity", "of": {"temperature_K": 300}, "method": {"name": "the phonons' Boltzmann equation with three-phonon, four-phonon and isotope scattering, and wave-like tunnelling between branches, on forces from r²SCAN", "program": "The DFT code, phono3py 4.13 and FourPhonon 1.3, with our own scripts for the force constants", "known_error": "In our test of r²SCAN near 300 K on 44 crystals that are bonded in three dimensions, it lay typically 13% above single crystals' measured values and 50% above polycrystals', and one in ten was off by a factor of 2."}, "notes": ["The crystal is taken as perfectly ordered, and any mixing of its elements on one kind of site, as in a solid solution, would usually lower the conductivity, and greatly if their masses differ widely.", "The conductivity is a mean over directions, for the perfect lattice as it is at 0 K, whether or not that survives to this temperature.", "The force constants were fitted to the forces in 68 randomly displaced supercells, with Born charges found by perturbation theory with r²SCAN.", "The strongest bonds set the cubic forces' share, which says little of a loosely held atom.", "The carriers' medians are weighted by the heat that each mode carries, and that of the free path needn't be the product of the other two. These medians follow whichever modes still carry the heat, so more scattering can raise them.", "Branches are counted from the lowest at each wavevector.", "The phonons' mesh has 1,125 wavevectors, and a listed mode's share of the heat is that of all its equivalent wavevectors together. The modes nearest Γ also stand for the longer waves that the mesh misses, so their shares, and those of the lowest frequencies, depend on the mesh.", "Tunnelling between branches is in the conductivity, and is left out of the shares of the heat and of the medians.", "The grains' walls are taken to scatter every phonon. The values by axis within one grain have the bulk crystal's tunnelling.", "Wavevectors q are in the reciprocal axes of the conventional cell."], "caution": "The crystal's structure or ground state is in some doubt; see the notes after the results.", "structure": {"cell": {"a": 3.653, "c": 13.259}, "sites": [["Zr", "4f", "1/3", "2/3", 0.0982], ["N", "4f", "1/3", "2/3", 0.5658], ["Se", "2b", 0, 0, 0.25]], "relaxed_in": "r²SCAN", "starting_structure": "a calculated one from the Materials Project"}, "values": {"conductivity_W_per_m_K": 18, "conductivity_by_axis_W_per_m_K": {"a": 21, "b": 21, "c": 12}, "isotopically_pure_conductivity_W_per_m_K": 20, "conductivity_in_100_nm_grains_W_per_m_K": 12, "conductivity_by_axis_within_one_100_nm_grain_W_per_m_K": {"a": 14, "b": 14, "c": 7.7}, "frequency_below_which_heat_is_carried_in_100_nm_grains_cm-1": {"50%": 121, "90%": 221}, "percent_of_heat_by_the_lowest_three_branches_in_100_nm_grains": 44, "lattice_thermal_diffusivity_mm2_per_s": 8.5, "isochoric_heat_capacity_MJ_per_m3_K": 2.16, "heat_carriers": {"median_free_path_nm": 44, "median_speed_km_per_s": 3.1, "median_lifetime_ps": 13, "percent_of_heat_capacity_that_carries_half_the_heat": 3.6}, "frequency_below_which_heat_is_carried_cm-1": {"50%": 103, "90%": 200}, "percent_of_heat_by_frequency_cm-1": {"0 to 25": 2, "25 to 50": 14, "50 to 75": 14, "75 to 100": 17, "100 to 125": 17, "125 to 150": 16, "150 to 175": 6, "175 to 200": 4, "200 to 225": 4, "225 to 250": 2, "over 250": 5}, "percent_of_heat_by_branch": {"1": 20, "2": 15, "3": 17, "4": 11, "5": 10, "6": 4, "7 to 30": 23}, "modes_that_carry_the_most_heat": [{"branch": 3, "at": "q = (1/15, 0, 0)", "equivalent_wavevectors": 6, "frequency_cm-1": 45, "speed_km_per_s": 6.3, "lifetime_ps": 71, "percent_of_heat": 4.5}, {"branch": 3, "at": "q = (1/15, 0, 1/5)", "equivalent_wavevectors": 12, "frequency_cm-1": 55, "speed_km_per_s": 6.2, "lifetime_ps": 27, "percent_of_heat": 2.6}, {"branch": 2, "at": "q = (1/15, 0, 1/5)", "equivalent_wavevectors": 12, "frequency_cm-1": 32, "speed_km_per_s": 3.6, "lifetime_ps": 64, "percent_of_heat": 2.1}, {"branch": 1, "at": "q = (1/15, 0, 0)", "equivalent_wavevectors": 6, "frequency_cm-1": 22, "speed_km_per_s": 3.1, "lifetime_ps": 140, "percent_of_heat": 2.0}, {"branch": 4, "at": "q = (1/15, 1/15, 1/5)", "equivalent_wavevectors": 12, "frequency_cm-1": 83, "speed_km_per_s": 5.9, "lifetime_ps": 21, "percent_of_heat": 1.5}, {"branch": 3, "at": "q = (1/15, 1/15, 0)", "equivalent_wavevectors": 6, "frequency_cm-1": 77, "speed_km_per_s": 6.0, "lifetime_ps": 31, "percent_of_heat": 1.2}, {"branch": 5, "at": "q = (2/15, 1/15, 1/5)", "equivalent_wavevectors": 24, "frequency_cm-1": 117, "speed_km_per_s": 5.2, "lifetime_ps": 12, "percent_of_heat": 1.2}, {"branch": 5, "at": "q = (1/15, 0, 2/5)", "equivalent_wavevectors": 12, "frequency_cm-1": 76, "speed_km_per_s": 5.8, "lifetime_ps": 17, "percent_of_heat": 1.1}], "heat_capacity_weighted_anharmonic_linewidth_percent_of_frequency": 0.87, "cubic_forces_at_classical_thermal_displacements_percent_of_harmonic": 13, "four_phonon_percent_of_heat_carrying_phonons_scattering": 5, "tunnelling_percent_of_conductivity": 1}, "ground_state": {"method": "r²SCAN", "program": "dft", "energy_above_hull_meV_per_atom": 0, "magnetic_order": "none"}, "notes_on_the_results": {"notes": ["The conductivity would be 6% higher without four-phonon scattering, and 6% lower in the relaxation-time approximation.", "Our own correction for the longest sound waves, which phono3py's mesh samples poorly, gives 7% of the conductivity.", "By the fitted force constants, the lowest optical mode at Γ is 72 cm⁻¹, moving the atoms mostly perpendicular to c, with 88% of its kinetic energy on Zr and 12% on N; and the lowest mode of the waves that double the cell, at A, is 44 cm⁻¹, moving the atoms mostly perpendicular to c, with 69% of its kinetic energy on Zr and 22% on Se.", "A separate calculation of its harmonic spectrum, by frozen waves, found no imaginary mode at its own wavevectors.", "The remaining notes are on the crystal's structure and ground state.", "Learned potentials relaxed some other structures of this formula and put them higher, and DFT didn't calculate them, so one may still be lower.", "At its size, the gap in r²SCAN is typically 20 to 40% too narrow, by our tests, and can be under half the real one."]}, "run_times": {"this_property": ["Drawing of randomly displaced supercells: 1 s on 4 vCPUs (AMD EPYC).", "r²SCAN single point, 58 runs: from 12 s (50 atoms, 10 k-points) to 28 s (50 atoms, 24 k-points) on 16 vCPUs (AMD EPYC), summing to 16 min.", "r²SCAN single point, 14 runs (30 atoms): from 27 s to 46 s (both of those: 18 k-points) on 4 vCPUs, summing to 8.2 min.", "r²SCAN DFPT permittivity and Born charges with their ground state (10 atoms, 128 k-points, further k-points of its own for the field's response): 12 s on 16 vCPUs (AMD EPYC).", "phono3py and FourPhonon, phonon Boltzmann transport with three-phonon scattering and randomly sampled four-phonon processes, after a fit of force constants to given forces (10 atoms, 1,125 three-phonon q-points): 3.5 min on 16 vCPUs (AMD EPYC).", "Together these used 5.7 vCPU-hours."]}}